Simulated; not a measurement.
{"about": "The threshold displacement energy is the least kinetic energy that one atom of a crystal has to be given for a defect to be left behind. It decides which ions and electrons damage the crystal in plasma etching, ion implantation and electron microscopy, and it depends strongly on the direction of the kick.", "case": "S, bonded to 3 W, in WS2 (2H structure), kicked in one direction (about 3° off [1 1 −2 0], 47° from pointing at a bonded neighbour)", "series": ["Displacing S, bonded to 3 W, in WS2 (2H structure), as the kick's direction (indexed in hexagonal axes) changes", "Displacing an atom X, bonded to 3 A, in crystals AX2 of the 2H structure, with the kick's direction fixed (about 3° off [1 1 −2 0], 47° from pointing at a bonded neighbour), as the crystal changes"], "method": "Born–Oppenheimer molecular dynamics in r²SCAN, in VASP (plane waves to 300 eV, the PAW files W_sv, S, the Γ point alone, no spin, and Gaussian smearing of 0.1 eV), in a cell of 168 atoms at the lattice constants of r²SCAN+rVV10. One atom of the relaxed crystal is given the kick, and our own velocity Verlet integrator moves the atoms on VASP's forces. Friction on the half of the atoms that lie farthest from the kick stands in for the rest of the crystal. A trajectory ends once every atom is back on a site of its own element, though not necessarily its first one, or once the damage has stopped changing. What is left is then relaxed, and counts as damage if an atom is still out of place and the cell lies over 0.5 eV above the perfect one. The kick is raised in strides of 20%, or more while no atom gets far, and the first stride that leaves damage is halved. Where an atom first went over 1.8 bonds and came back, at under two thirds of the threshold, the kicks 9.5% on either side are tried too. This direction was run again in a slightly larger cell of another shape. The first, which other directions use, repeats along the kick after only five S atoms, and in WSe2 a chain of replacements moved all five. This is the bulk crystal, in which the next layer stops an atom that would leave a monolayer.", "limits": "The nuclei are classical and start at rest, with no thermal or zero-point motion, which would blur the threshold. The electrons stay in their lowest state without spin, so excited states and doping play no part. The cell as a whole is neutral, though a vacancy and an interstitial in it can take opposite charges. Damage counts as lasting if it's still there at the end, however small the barrier to its healing, so much of it may not survive at room temperature. A stronger kick doesn't always leave more damage, and a narrow window of damage can be missed between the kicks that were tried, or below them.", "tests_of_the_method": "The cell's size, the friction and the rules for ending a trajectory were tested without DFT, on 180 thresholds in eight classical models of Si, diamond, SiC, GaN, CdTe, quartz and MgO, against longer runs in cells of about 4,000 atoms with no friction, and with the damage relaxed in both. Of the thresholds for any damage, 60% were the same and 86% within 20%, but 8% differed by over a factor of 1.5, and those for a vacancy and an interstitial did about as well. In the same models a search in steps of 9.5% found a lower window of damage in a tenth of the cases, a median 30% lower. The PAW files' errors at short range are from two free atoms' energy in r²SCAN, in VASP at 400 eV, less that with all electrons, in PySCF. Of 24 relaxed vacancy–interstitial pairs that were drawn at random (in Al2O3, AlN, GaAs, Ge, MgO, Si3N4, SiC, SiGe, SiO2), and run for 0.5 ps at about 250 K, 24 lasted. ", "lab_check": "In crystals of this sort these thresholds haven't been checked against measurements. In oxides, the same method's least thresholds for O came out 60% and 72% under two measured ones.", "crystal_in_r²SCAN": {"name": "WS2 (2H structure)", "axes_in_which_directions_are_indexed_Å": {"a": [3.173, 0.0, 0.0], "b": [-1.587, 2.748, 0.0], "c": [0.0, 0.0, 12.453]}, "volume_per_atom_Å³": 18.1, "masses_Da": {"W": 183.84, "S": 32.06}, "shortest_distance_between_the_supercell's_images_Å": 15.0, "the_struck_atom's_bonds_Å": {"W": [2.41, 2.41, 2.41]}, "note": "The cell, and so its axes and volume, are r²SCAN+rVV10's.", "the_struck_atom's_Bader_charge": -0.68, "mean_Bader_charges": {"W": 1.37, "S": -0.68}}, "direction": {"name": "about 3° off [1 1 −2 0], 47° from pointing at a bonded neighbour", "unit_vector": [0.454, 0.891, -0.003], "atoms_near_its_line": [{"element": "W", "ahead_Å": 1.63, "aside_Å": 1.77}, {"element": "S", "ahead_Å": 3.17, "aside_Å": 0.17}, {"element": "W", "ahead_Å": 4.8, "aside_Å": 1.71}]}, "threshold_displacement_energy_in_r²SCAN": {"for_any_lasting_damage": {"eV": 23.7, "between_eV": [22.6, 24.8]}, "for_a_vacancy_and_an_interstitial": {"eV": 23.7, "between_eV": [22.6, 24.8]}, "about": "Each is the middle of the two kicks that it lies between. The second needs an empty site: one that is left over when as many sites as possible are each given an atom of their own, within 0.8 of their shortest bond, or 0.65 for an atom of another element that has a nearer site. The second is usually sought up to three times the first, or 153 eV. The first also counts switched bonds and swapped atoms, if they cost over 0.5 eV. Either counts damage among any of the crystal's elements, and not only the struck one."}, "kicks_tried_in_r²SCAN": [{"kick_eV": 6.91, "outcome": "no damage: the crystal healed", "farthest_move_of_the_struck_atom_Å": 1.29, "most_kinetic_energy_of_another_atom_eV": 1.0, "fs": 374, "steps": 119, "drift_in_energy_as_percent_of_the_kick": -2.9}, {"kick_eV": 9.95, "outcome": "no damage: the crystal healed", "farthest_move_of_the_struck_atom_Å": 2.07, "most_kinetic_energy_of_another_atom_eV": 1.5, "fs": 454, "steps": 139, "drift_in_energy_as_percent_of_the_kick": -3.1}, {"kick_eV": 11.9, "outcome": "no damage: the crystal healed", "farthest_move_of_the_struck_atom_Å": 2.67, "most_kinetic_energy_of_another_atom_eV": 1.6, "fs": 529, "steps": 130, "drift_in_energy_as_percent_of_the_kick": -2.7}, {"kick_eV": 14.3, "outcome": "no damage: the crystal healed", "farthest_move_of_the_struck_atom_Å": 2.92, "most_kinetic_energy_of_another_atom_eV": 2.1, "fs": 209, "steps": 68, "drift_in_energy_as_percent_of_the_kick": -1.0}, {"kick_eV": 17.2, "outcome": "no damage: the crystal healed as it was relaxed", "farthest_move_of_the_struck_atom_Å": 3.86, "most_kinetic_energy_of_another_atom_eV": 3.1, "fs": 943, "steps": 219, "drift_in_energy_as_percent_of_the_kick": -4.4}, {"kick_eV": 20.6, "outcome": "no damage: the crystal healed, after 2 S atoms had changed places", "farthest_move_of_the_struck_atom_Å": 3.91, "most_kinetic_energy_of_another_atom_eV": 5.2, "fs": 452, "steps": 140, "drift_in_energy_as_percent_of_the_kick": -1.5}, {"kick_eV": 22.6, "outcome": "no damage: the crystal healed, after 2 S atoms had changed places", "farthest_move_of_the_struck_atom_Å": 3.57, "most_kinetic_energy_of_another_atom_eV": 6.6, "fs": 393, "steps": 136, "drift_in_energy_as_percent_of_the_kick": -1.5}, {"kick_eV": 24.8, "outcome": "damage (empty sites: 1 S; atoms between sites or sharing one: 1 S)", "farthest_move_of_the_struck_atom_Å": 3.67, "most_kinetic_energy_of_another_atom_eV": 8.2, "stored_energy_eV": 6.46, "fs": 831, "steps": 233, "drift_in_energy_as_percent_of_the_kick": -2.8}], "course_of_the_weakest_damaging_kick_in_r²SCAN": {"kick_eV": 24.8, "columns": ["fs", "the struck atom's distance from its site, Å", "its kinetic energy, eV", "the cell's potential energy, eV"], "rows": [[3.71, 0.45, 23.44, 1.35], [5.62, 0.67, 21.77, 3.02], [8.64, 1.0, 18.51, 6.21], [11.93, 1.33, 15.58, 8.89], [18.27, 1.85, 8.71, 12.7], [26.46, 2.19, 6.81, 9.26], [39.26, 2.7, 4.69, 13.81], [58.48, 3.29, 0.57, 18.83], [89.48, 3.46, 0.42, 20.08], [131.27, 3.17, 2.03, 17.47], [198.7, 3.5, 0.87, 16.08], [294.83, 2.66, 0.6, 15.45], [444.04, 3.4, 1.22, 13.47], [664.99, 2.82, 0.53, 12.55]], "highest_potential_energy": {"eV": 20.45, "as_percent_of_the_kick": 82, "fs": 77.9, "the_struck_atom's_distance_from_its_site_Å": 3.46}, "most_kinetic_energy_of_another_atom": {"element": "S", "eV": 8.21, "fs": 24.9}, "closest_approaches_Å": {"S–S": 1.53, "S–W": 1.85, "W–W": 2.81}, "error_of_the_PAW_files_for_two_free_atoms_that_close_as_percent_of_the_kick": {"S–S": -1.3, "S–W": 0.0}}, "what_it_leaves_in_r²SCAN": {"kick_eV": 24.8, "the_struck_atom_ends": "on another site of its own element, 3.1 Å from its start", "empty_sites": [{"element": "S", "from_the_struck_atom's_site_Å": 0.0}], "atoms_out_of_place": 1, "those_atoms": [{"atom": "another S (number 8)", "moved_Å": 2.58, "nearest_site": "S", "from_that_site_Å": 1.36, "from_the_nearest_empty_site_or_its_periodic_image_Å": 4.14, "neighbours_Å": [["S", 1.86]]}], "atoms_that_took_a_like_atom's_site": 1, "stored_energy_eV": 6.46, "stored_as_percent_of_the_kick": 26}, "energies_by_method": {"about": "Single points in VASP, without spin, on the r²SCAN structures from the kick of 24.8 eV, each less the perfect cell's energy in the same method. They show how far the methods agree on the energies behind the threshold, and aren't thresholds themselves.", "potential_energy_of_its_highest_frame": {"r²SCAN": {"eV": 20.45}, "PBEsol": {"eV": 18.89, "percent_over_r²SCAN": -7.6}, "RPBE": {"eV": 19.3, "percent_over_r²SCAN": -5.6}, "HSE06": {"eV": 21.28, "percent_over_r²SCAN": 4.1}, "with_other_settings": {"r²SCAN on four k-points": {"eV": 20.47, "percent_over_r²SCAN": 0.1}, "r²SCAN at 500 eV, with the PAW files W_sv_GW, S_h": {"eV": 20.56, "percent_over_r²SCAN": 0.5}}, "the_methods_agree_on_its_sign": true}, "energy_stored_in_the_relaxed_damage": {"r²SCAN": {"eV": 6.46}, "PBEsol": {"eV": 6.04, "percent_over_r²SCAN": -6.6}, "RPBE": {"eV": 6.34, "percent_over_r²SCAN": -1.9}, "HSE06": {"eV": 6.54, "percent_over_r²SCAN": 1.1}, "with_other_settings": {"r²SCAN on four k-points": {"eV": 6.46, "percent_over_r²SCAN": 0.0}, "r²SCAN at 500 eV, with the PAW files W_sv_GW, S_h": {"eV": 6.54, "percent_over_r²SCAN": 1.2}}, "the_methods_agree_on_its_sign": true}, "spin": "In r²SCAN, a start from parallel moments on the atoms around the damage finds no lower state with spin."}, "projectiles_from_r²SCAN's_threshold_for_any_damage": {"about": "The least energy with which each could hand a free atom of this element 23.7 eV, in one head-on collision. These aren't a real ion's thresholds: it loses energy on its way in and pushes on several atoms at once, but in a compound can hand on more by way of another element's atom.", "ions_eV": {"H": 200.0, "He": 60.0, "B": 31.4, "F": 25.4, "Ar": 24.0, "As": 28.2, "Xe": 37.6}, "electron_keV": 273.0}, "structures": {"about": "Lengths are in Å, positions are Cartesian, and atoms are counted from 0.", "primitive_cell": {"symbols": ["W", "W", "S", "S", "S", "S"], "cell": [[3.1731, 0.0, 0.0], [-1.5865, 2.748, 0.0], [0.0, 0.0, 12.4532]], "positions": [[0.0, 1.832, 3.1133], [1.5865, 0.916, 9.3399], [0.0, 1.832, 7.7764], [1.5865, 0.916, 4.6768], [1.5865, 0.916, 1.5498], [0.0, 1.832, 10.9034]]}, "struck_atom_of_the_primitive_cell": 2, "supercell_in_primitive_vectors": [[1, 3, -1], [3, 3, 1], [6, 2, 0]], "struck_atom_of_the_supercell": {"number": 2, "starts_at": [0.0, 1.832, 7.779]}, "supercell_after_the_kick_of_24.8_eV": {"symbols": ["W", "W", "S", "S", "S", "S", "W", "W", "S", "S", "S", "S", "W", "W", "S", "S", "S", "S", "W", "W", "S", "S", "S", "S", "W", "W", "S", "S", "S", "S", "W", "W", "S", "S", "S", "S", "W", "W", "S", "S", "S", "S", "W", "W", "S", "S", "S", "S", "W", "W", "S", "S", "S", "S", "W", "W", "S", "S", "S", "S", "W", "W", "S", "S", "S", "S", "W", "W", "S", "S", "S", "S", "W", "W", "S", "S", "S", "S", "W", "W", "S", "S", "S", "S", "W", "W", "S", "S", "S", "S", "W", "W", "S", "S", "S", "S", "W", "W", "S", "S", "S", "S", "W", "W", "S", "S", "S", "S", "W", "W", "S", "S", "S", "S", "W", "W", "S", "S", "S", "S", "W", "W", "S", "S", "S", "S", "W", "W", "S", "S", "S", "S", "W", "W", "S", "S", "S", "S", "W", "W", "S", "S", "S", "S", "W", "W", "S", "S", "S", "S", "W", "W", "S", "S", "S", "S", "W", "W", "S", "S", "S", "S", "W", "W", "S", "S", "S", "S"], "cell": [[-1.5865, 8.2439, -12.4532], [4.7596, 8.2439, 12.4532], [15.8654, 5.4959, 0.0]], "positions": [[0.0, 1.83, 2.99], [1.5, 0.93, 9.54], [1.51, 4.49, 8.0], [1.63, 0.96, 4.52], [1.52, 0.85, 1.39], [-0.04, 1.8, 11.11], [1.52, 4.62, 2.85], [3.14, 3.64, 9.54], [3.26, 3.69, 6.03], [3.18, 3.66, 4.17], [3.17, 3.67, 1.31], [1.53, 4.58, 11.08], [4.83, 4.62, 2.84], [6.36, 3.65, 9.47], [4.77, 4.58, 8.01], [6.29, 3.69, 4.52], [6.44, 3.64, 1.39], [4.78, 4.58, 11.06], [3.18, 7.33, 3.0], [4.76, 6.42, 9.48], [3.16, 7.26, 7.87], [4.75, 6.35, 4.52], [4.79, 6.51, 1.39], [3.15, 7.36, 10.99], [1.59, 10.08, 3.11], [3.16, 9.15, 9.37], [1.59, 10.05, 7.79], [3.18, 9.11, 4.63], [3.17, 9.21, 1.52], [1.57, 10.09, 10.91], [7.94, 4.58, 3.04], [9.52, 3.66, 9.36], [7.89, 4.56, 7.84], [9.49, 3.68, 4.65], [9.56, 3.66, 1.53], [7.98, 4.58, 10.96], [6.35, 7.34, 3.04], [7.94, 6.4, 9.38], [6.31, 7.29, 7.84], [7.91, 6.4, 4.62], [7.97, 6.43, 1.5], [6.38, 7.35, 10.96], [4.77, 10.08, 3.1], [6.34, 9.15, 9.35], [4.74, 10.06, 7.8], [6.34, 9.13, 4.65], [6.36, 9.2, 1.53], [4.76, 10.09, 10.91], [3.18, 12.83, 3.12], [4.75, 11.91, 9.34], [3.17, 12.86, 7.79], [4.77, 11.91, 4.67], [4.76, 11.92, 1.55], [3.16, 12.81, 10.9], [9.52, 7.33, 3.1], [11.12, 6.4, 9.35], [9.52, 7.3, 7.79], [11.11, 6.42, 4.67], [11.1, 6.41, 1.55], [9.54, 7.33, 10.9], [7.94, 10.08, 3.11], [9.52, 9.15, 9.33], [7.92, 10.06, 7.77], [9.52, 9.16, 4.67], [9.52, 9.17, 1.55], [7.94, 10.08, 10.89], [6.35, 12.83, 3.1], [7.93, 11.91, 9.32], [6.32, 12.85, 7.78], [7.93, 11.92, 4.68], [7.94, 11.91, 1.55], [6.34, 12.81, 10.89], [4.75, 15.57, 3.04], [6.33, 14.67, 9.37], [4.7, 15.68, 7.87], [6.35, 14.69, 4.62], [6.35, 14.62, 1.51], [4.75, 15.54, 10.99], [12.69, 7.33, 3.09], [14.34, 6.44, 9.45], [12.79, 7.32, 7.83], [14.32, 6.44, 4.62], [14.24, 6.39, 1.51], [12.69, 7.3, 10.95], [11.11, 10.08, 3.11], [12.71, 9.13, 9.39], [11.14, 10.04, 7.79], [12.72, 9.17, 4.65], [12.66, 9.16, 1.53], [11.09, 10.07, 10.9], [9.52, 12.82, 3.11], [11.11, 11.89, 9.32], [9.52, 12.82, 7.77], [11.11, 11.91, 4.68], [11.1, 11.91, 1.56], [9.52, 12.81, 10.88], [7.94, 15.57, 3.04], [9.51, 14.65, 9.34], [7.91, 15.61, 7.82], [9.5, 14.68, 4.65], [9.55, 14.63, 1.53], [7.93, 15.52, 10.94], [6.35, 18.25, 2.85], [7.91, 17.39, 9.45], [6.23, 18.29, 8.0], [7.89, 17.45, 4.52], [8.0, 17.34, 1.39], [6.33, 18.26, 11.07], [14.27, 10.07, 3.04], [15.84, 9.07, 9.54], [14.35, 9.97, 7.87], [15.93, 9.17, 4.53], [15.78, 9.14, 1.39], [14.25, 10.08, 10.99], [12.69, 12.82, 3.11], [14.29, 11.88, 9.38], [12.72, 12.79, 7.78], [14.31, 11.89, 4.63], [14.25, 11.93, 1.51], [12.68, 12.82, 10.89], [11.11, 15.57, 3.1], [12.69, 14.64, 9.33], [11.09, 15.58, 7.78], [12.69, 14.66, 4.68], [12.7, 14.66, 1.56], [11.11, 15.55, 10.9], [9.52, 18.32, 2.99], [11.09, 17.4, 9.37], [9.46, 18.34, 7.86], [11.06, 17.43, 4.63], [11.15, 17.38, 1.51], [9.54, 18.28, 10.99], [15.87, 12.83, 3.05], [17.43, 11.89, 9.46], [15.89, 12.78, 7.83], [17.47, 11.85, 4.53], [17.43, 12.0, 1.4], [15.83, 12.84, 10.95], [14.28, 15.58, 3.12], [15.86, 14.64, 9.35], [14.28, 15.56, 7.77], [15.88, 14.63, 4.66], [15.85, 14.69, 1.54], [14.27, 15.57, 10.89], [12.69, 18.33, 3.1], [14.28, 17.4, 9.33], [12.67, 18.32, 7.79], [14.27, 17.41, 4.69], [14.29, 17.41, 1.57], [12.7, 18.31, 10.91], [15.87, 18.32, 3.14], [17.44, 17.4, 9.34], [15.87, 18.33, 7.77], [17.46, 17.4, 4.69], [17.45, 17.42, 1.57], [15.86, 18.32, 10.89], [14.28, 21.07, 3.12], [15.87, 20.16, 9.34], [14.28, 21.07, 7.78], [15.87, 20.17, 4.68], [15.86, 20.14, 1.56], [14.29, 21.06, 10.9], [17.45, 21.07, 3.1], [19.02, 20.17, 9.39], [17.5, 21.15, 7.83], [19.06, 20.18, 4.65], [19.01, 20.13, 1.53], [17.42, 21.07, 10.95]]}}, "run_times": ["r²SCAN+rVV10 relaxation of the crystal's own cell in VASP (6 atoms): 355 s on 16 vCPUs (AMD EPYC).", "r²SCAN relaxation in VASP (168 atoms): 772 s on 32 vCPUs (AMD EPYC).", "a leg of a r²SCAN trajectory in VASP, 10 runs (168 atoms): 2,272 to 7,262 s each on 32 vCPUs (AMD EPYC, Intel Xeon).", "r²SCAN relaxation after a trajectory, in VASP, 2 runs (168 atoms): 1,108 to 1,775 s each on 32 vCPUs (AMD EPYC, Intel Xeon).", "single points in VASP (r²SCAN, PBEsol, RPBE), 3 runs (168 atoms): 238 to 375 s each on 32 vCPUs (AMD EPYC, Intel Xeon).", "single point in VASP (r²SCAN), 7 runs (168 atoms): 294 to 863 s each on 32 vCPUs (AMD EPYC, Intel Xeon).", "single points in VASP (r²SCAN, HSE06), 3 runs (168 atoms): 2,784 to 3,759 s each on 32 vCPUs (Intel Xeon).", "r²SCAN single point in VASP, with Bader's charges by critic2 (168 atoms): 196 s on 32 vCPUs (Intel Xeon)."]}